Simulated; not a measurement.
{"material": "amorphous BeTiO₃ on Si", "family": "amorphous insulators on silicon, germanium and other cubic channels", "design": {"channel": "Si", "host": "Be", "guest": "Ti", "share": 0.5, "nitrogen": 0}, "what": "one cell of amorphous BeTiO₃", "formula": "Be24Ti24O72", "method": "Quenched from the melt with the learned potential PET-MAD, which also gave the vibrations, and relaxed with its cell in r²SCAN (our DFT code). The gap with vibrations is from one snapshot, so its difference from the gap at rest is noisy. A gap is at Γ. It passes over one filled level for every 20 anions, and up to as many empty ones that are spread over fewer than ten atoms. The optical permittivity is from r²SCAN in VASP.", "check_against_measurements": {"summary": "This method failed its check, against internal photoemission from one group on 12 channels and photoemission from seven groups on silicon. Between channels, a change in the insulator's conduction edge over the channel's valence edge was 0.68 eV off (root mean square), where 0.5 was allowed and predicting no change gives 0.70. A change of insulator was 0.69 eV off for electrons, against 0.64, and 0.87 for holes, against 0.92. Without silica, both were about twice as far off as predicting no change. Against internal photoemission, the conduction edges of insulators other than silica lay 0.5 eV too low on silicon, on average, and 0.5 eV too high on germanium. Barriers for holes were 0.7 eV too high on average, and Al₂O₃'s and HfO₂'s on silicon 0.9 to 2.3 eV too high. Nine of the alloy channels weren't compared, SiGe among them. The channel's gap, which the barrier for electrons subtracts, is unchecked, as are the density, the permittivity and the bonds.", "properties": {}}, "caveats": ["By our own rule, a cell is partly crystallised if its cations' strongest Bragg peak is over half a perfect crystal's. Glassy ones have 0.15 to 0.4 of it, and some lie between.", "The hybrid's gaps of these glasses can miss those of real films by about 2 eV either way. Silica's is 9.9 eV against a measured 8.9 (Afanas'ev and Stesmans, 2000)."], "quench_ps": 15.0, "partly_crystallised": false, "density_g_cm3": 2.74, "optical_permittivity_zz": 3.585, "gap_ev": {"r2scan": 3.193, "hse06": 4.42, "dielectric_dependent_pbe0": 5.471, "dielectric_dependent_pbe0_with_vibrations": 5.144}, "cations": {"Be": {"anions_around": 3.542, "median_bond_angstrom": 1.588}, "Ti": {"anions_around": 5.25, "median_bond_angstrom": 1.918}}, "largest_force_left_ev_angstrom": 0.036, "structure_from_learned_potential": {"lattice_angstrom": [[11.53, 0.0, 0.0], [0.0, 11.53, 0.0], [0.0, 0.0, 11.53]], "sites_fractional": [["O", 0.9824, 0.499, 0.7091], ["O", 0.4981, 0.4187, 0.1488], ["O", 0.1187, 0.0805, 0.7255], ["O", 0.5924, 0.1681, 0.8006], ["O", 0.7025, 0.6544, 0.4089], ["Be", 0.9881, 0.1299, 0.6836], ["Be", 0.8413, 0.8257, 0.0805], ["O", 0.9171, 0.2754, 0.3321], ["O", 0.1978, 0.7505, 0.8465], ["Ti", 0.2951, 0.6545, 0.9037], ["O", 0.2994, 0.5243, 0.8058], ["O", 0.3076, 0.2512, 0.928], ["Be", 0.8791, 0.1954, 0.904], ["O", 0.033, 0.9053, 0.8551], ["Be", 0.839, 0.6545, 0.4285], ["O", 0.7665, 0.2417, 0.1723], ["Be", 0.8552, 0.9887, 0.5527], ["O", 0.8132, 0.6757, 0.1247], ["O", 0.152, 0.1008, 0.9403], ["Be", 0.115, 0.8292, 0.7788], ["Be", 0.0468, 0.2968, 0.5205], ["Ti", 0.9713, 0.4234, 0.3307], ["Be", 0.3882, 0.0329, 0.6261], ["Ti", 0.0162, 0.3609, 0.7648], ["Be", 0.5595, 0.866, 0.5701], ["O", 0.662, 0.0411, 0.256], ["O", 0.8475, 0.7844, 0.9453], ["O", 0.968, 0.7183, 0.7641], ["Be", 0.6753, 0.9285, 0.1801], ["O", 0.4439, 0.8992, 0.6329], ["Ti", 0.1186, 0.9881, 0.5547], ["O", 0.428, 0.6574, 0.0367], ["O", 0.6887, 0.2023, 0.4263], ["Ti", 0.7327, 0.0654, 0.7948], ["O", 0.1343, 0.2237, 0.4458], ["Be", 0.4414, 0.4514, 0.7836], ["Ti", 0.4464, 0.5724, 0.1698], ["O", 0.1213, 0.1976, 0.2024], ["O", 0.4291, 0.7454, 0.8469], ["O", 0.6052, 0.9467, 0.4753], ["Be", 0.6868, 0.9357, 0.3668], ["Be", 0.4799, 0.2002, 0.7196], ["Ti", 0.2322, 0.1638, 0.8048], ["Ti", 0.9582, 0.2175, 0.1725], ["O", 0.2487, 0.3628, 0.0853], ["Ti", 0.6612, 0.596, 0.6725], ["O", 0.5244, 0.5582, 0.7364], ["O", 0.9979, 0.2618, 0.6421], ["O", 0.8826, 0.6246, 0.5542], ["O", 0.7688, 0.5969, 0.7925], ["Ti", 0.928, 0.4091, 0.9937], ["O", 0.7549, 0.1496, 0.932], ["Ti", 0.6328, 0.097, 0.5277], ["Be", 0.7147, 0.8472, 0.943], ["Ti", 0.9371, 0.6846, 0.2265], ["O", 0.6831, 0.4231, 0.2864], ["O", 0.2684, 0.0552, 0.5431], ["O", 0.1164, 0.8571, 0.6407], ["O", 0.3595, 0.1669, 0.1167], ["O", 0.4433, 0.3401, 0.6974], ["Ti", 0.9447, 0.9248, 0.3203], ["Be", 0.6452, 0.7153, 0.3061], ["O", 0.2615, 0.4698, 0.5609], ["Ti", 0.2411, 0.4105, 0.9086], ["O", 0.4845, 0.4787, 0.447], ["O", 0.7521, 0.0642, 0.6283], ["O", 0.946, 0.8457, 0.1729], ["O", 0.8742, 0.8608, 0.5899], ["O", 0.6852, 0.4854, 0.5638], ["O", 0.5808, 0.2597, 0.0293], ["Ti", 0.3882, 0.3892, 0.5449], ["O", 0.3052, 0.5654, 0.2377], ["O", 0.6715, 0.8377, 0.2775], ["O", 0.076, 0.3997, 0.9271], ["Ti", 0.4376, 0.7413, 0.6855], ["Be", 0.9409, 0.8125, 0.8575], ["O", 0.7485, 0.4612, 0.036], ["O", 0.7296, 0.903, 0.067], ["Be", 0.6352, 0.203, 0.9222], ["O", 0.5007, 0.127, 0.5965], ["O", 0.0699, 0.6133, 0.1863], ["O", 0.9738, 0.0562, 0.5703], ["O", 0.6952, 0.927, 0.8343], ["O", 0.9214, 0.1043, 0.8064], ["Be", 0.9962, 0.5363, 0.5682], ["Be", 0.2567, 0.1783, 0.486], ["O", 0.4326, 0.4164, 0.9228], ["Ti", 0.7721, 0.6224, 0.9728], ["Be", 0.0468, 0.0365, 0.8491], ["Be", 0.5116, 0.7105, 0.9462], ["Be", 0.2226, 0.5969, 0.5767], ["O", 0.9602, 0.3958, 0.1497], ["O", 0.8817, 0.3301, 0.8523], ["O", 0.9126, 0.0726, 0.2318], ["Ti", 0.6715, 0.3668, 0.1418], ["Be", 0.1445, 0.2693, 0.3201], ["O", 0.5494, 0.6348, 0.2605], ["O", 0.005, 0.4226, 0.4867], ["Ti", 0.432, 0.3113, 0.0395], ["O", 0.922, 0.5598, 0.9333], ["O", 0.815, 0.9903, 0.4092], ["O", 0.5915, 0.7402, 0.6159], ["O", 0.2186, 0.5553, 0.0082], ["O", 0.3226, 0.683, 0.6133], ["Be", 0.9137, 0.5915, 0.7916], ["Ti", 0.9751, 0.7481, 0.6047], ["O", 0.0956, 0.6325, 0.559], ["O", 0.0751, 0.9431, 0.4006], ["O", 0.9129, 0.7673, 0.37], ["Ti", 0.6313, 0.5068, 0.4142], ["O", 0.1834, 0.3168, 0.7676], ["O", 0.3645, 0.1081, 0.747], ["Ti", 0.7699, 0.142, 0.3033], ["Ti", 0.2208, 0.1913, 0.0674], ["Ti", 0.183, 0.5029, 0.1674], ["O", 0.8894, 0.5599, 0.3295], ["O", 0.3541, 0.2623, 0.4674], ["O", 0.1328, 0.4028, 0.2927], ["O", 0.6417, 0.7191, 0.9543], ["O", 0.9526, 0.2195, 0.0189]]}, "structure_after_r2scan": {"lattice_angstrom": [[11.532, 0.112, -0.133], [0.112, 11.501, 0.11], [-0.133, 0.11, 11.505]], "sites_fractional": [["O", 0.9854, 0.5005, 0.7121], ["O", 0.4992, 0.4173, 0.1472], ["O", 0.1195, 0.0799, 0.726], ["O", 0.5934, 0.1721, 0.8019], ["O", 0.7002, 0.6515, 0.4118], ["Be", 0.9873, 0.1311, 0.6827], ["Be", 0.838, 0.8244, 0.0811], ["O", 0.9297, 0.2806, 0.3349], ["O", 0.1963, 0.7521, 0.848], ["Ti", 0.2953, 0.6522, 0.9021], ["O", 0.2959, 0.5252, 0.8022], ["O", 0.3081, 0.2466, 0.9312], ["Be", 0.8815, 0.1966, 0.9057], ["O", 0.0303, 0.9063, 0.8563], ["Be", 0.8375, 0.6534, 0.4297], ["O", 0.7707, 0.2451, 0.1731], ["Be", 0.853, 0.9917, 0.5527], ["O", 0.8145, 0.677, 0.1245], ["O", 0.1533, 0.0998, 0.9419], ["Be", 0.111, 0.8316, 0.7797], ["Be", 0.0444, 0.296, 0.5197], ["Ti", 0.9799, 0.4283, 0.3293], ["Be", 0.3904, 0.0335, 0.6285], ["Ti", 0.0146, 0.359, 0.7652], ["Be", 0.5608, 0.8663, 0.571], ["O", 0.657, 0.0408, 0.2491], ["O", 0.8463, 0.7862, 0.9453], ["O", 0.9666, 0.7194, 0.7659], ["Be", 0.67, 0.9259, 0.1775], ["O", 0.4481, 0.9006, 0.6348], ["Ti", 0.1178, 0.9909, 0.5551], ["O", 0.4295, 0.6549, 0.0331], ["O", 0.6831, 0.2017, 0.4182], ["Ti", 0.7343, 0.0713, 0.794], ["O", 0.1329, 0.219, 0.4507], ["Be", 0.439, 0.4503, 0.7806], ["Ti", 0.4461, 0.571, 0.1695], ["O", 0.1237, 0.1936, 0.2054], ["O", 0.4266, 0.7442, 0.8429], ["O", 0.6044, 0.9472, 0.4747], ["Be", 0.6843, 0.9346, 0.3671], ["Be", 0.4803, 0.2018, 0.7191], ["Ti", 0.2335, 0.1617, 0.8064], ["Ti", 0.9582, 0.2185, 0.1765], ["O", 0.2507, 0.3584, 0.0868], ["Ti", 0.6598, 0.5921, 0.6723], ["O", 0.5225, 0.5571, 0.7355], ["O", 0.9955, 0.263, 0.6411], ["O", 0.8828, 0.6236, 0.5556], ["O", 0.7694, 0.5979, 0.7918], ["Ti", 0.9324, 0.4078, 0.992], ["O", 0.7587, 0.1505, 0.9335], ["Ti", 0.6297, 0.0985, 0.5244], ["Be", 0.7131, 0.8491, 0.9404], ["Ti", 0.9362, 0.6844, 0.2298], ["O", 0.6866, 0.4252, 0.2852], ["O", 0.2706, 0.0527, 0.5462], ["O", 0.1118, 0.8589, 0.6419], ["O", 0.3634, 0.163, 0.1199], ["O", 0.4423, 0.341, 0.6942], ["Ti", 0.942, 0.9235, 0.3225], ["Be", 0.6413, 0.7148, 0.3085], ["O", 0.266, 0.4755, 0.5549], ["Ti", 0.2442, 0.4083, 0.9063], ["O", 0.4872, 0.4753, 0.4402], ["O", 0.7516, 0.0694, 0.6263], ["O", 0.9429, 0.8469, 0.1752], ["O", 0.8699, 0.8631, 0.5907], ["O", 0.6863, 0.479, 0.5679], ["O", 0.583, 0.2597, 0.0304], ["Ti", 0.3893, 0.3892, 0.5386], ["O", 0.306, 0.5646, 0.2363], ["O", 0.6693, 0.8369, 0.2786], ["O", 0.0774, 0.3962, 0.9271], ["Ti", 0.4392, 0.7404, 0.683], ["Be", 0.9397, 0.8133, 0.8589], ["O", 0.7448, 0.4667, 0.0344], ["O", 0.7246, 0.902, 0.0656], ["Be", 0.6373, 0.2028, 0.9244], ["O", 0.5009, 0.1285, 0.5974], ["O", 0.0675, 0.6067, 0.1926], ["O", 0.9708, 0.058, 0.5702], ["O", 0.6964, 0.9321, 0.8304], ["O", 0.9233, 0.1085, 0.8066], ["Be", 0.9995, 0.5381, 0.5695], ["Be", 0.2576, 0.1767, 0.4891], ["O", 0.4269, 0.4108, 0.9206], ["Ti", 0.7725, 0.6234, 0.9708], ["Be", 0.0476, 0.0374, 0.8508], ["Be", 0.511, 0.7108, 0.9439], ["Be", 0.224, 0.6014, 0.5744], ["O", 0.9618, 0.3958, 0.1489], ["O", 0.8805, 0.3321, 0.852], ["O", 0.9112, 0.074, 0.2364], ["Ti", 0.6714, 0.3711, 0.1407], ["Be", 0.1444, 0.2641, 0.3231], ["O", 0.5488, 0.6364, 0.2572], ["O", 0.0121, 0.4267, 0.4877], ["Ti", 0.4315, 0.3047, 0.0437], ["O", 0.9235, 0.5607, 0.9348], ["O", 0.811, 0.9903, 0.4084], ["O", 0.5923, 0.7378, 0.6137], ["O", 0.2201, 0.5522, 0.0071], ["O", 0.3227, 0.6879, 0.6084], ["Be", 0.9149, 0.5928, 0.7929], ["Ti", 0.972, 0.7491, 0.6054], ["O", 0.0957, 0.6357, 0.5618], ["O", 0.0737, 0.9422, 0.4031], ["O", 0.9104, 0.767, 0.3737], ["Ti", 0.6347, 0.5022, 0.4156], ["O", 0.1835, 0.3158, 0.7677], ["O", 0.3671, 0.11, 0.7484], ["Ti", 0.7641, 0.1377, 0.2985], ["Ti", 0.221, 0.1884, 0.0708], ["Ti", 0.1855, 0.4998, 0.1668], ["O", 0.8873, 0.5615, 0.3311], ["O", 0.3512, 0.262, 0.4639], ["O", 0.1402, 0.398, 0.2928], ["O", 0.6409, 0.7215, 0.949], ["O", 0.9557, 0.2189, 0.0217]]}, "run_times": ["r²SCAN and HSE06 on the channel's crystal in our DFT code (8 atoms): 26 s on 16 vCPUs (Intel Xeon).", "melt, quench and vibrations of the glass with PET-MAD, 6 runs (120 atoms): 2,001 to 2,997 s each on 4 vCPUs (AMD EPYC, Intel Xeon).", "r²SCAN relaxation of the glass in our DFT code, 6 runs (120 atoms): 255 to 1,014 s each on 16 vCPUs (AMD EPYC, Intel Xeon).", "levels of the glass in our DFT code, once with HSE06 and twice with dielectric-dependent PBE0, 6 runs (120 atoms): 254 to 688 s each on 16 vCPUs (AMD EPYC, Intel Xeon).", "melt and quench of the insulator on the channel with PET-MAD, 10 runs (234 atoms): 1,028 to 6,361 s each on 16 vCPUs (AMD EPYC).", "r²SCAN relaxation of the stack in our DFT code, 10 runs (234 atoms): 130 to 381 s each on 16 vCPUs (AMD EPYC, Intel Xeon)."]}